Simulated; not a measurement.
{"formula": "Ca3BN3", "space_group": "P4/mmm", "property": "self-trapping of a carrier as a small polaron", "of": {"carrier": "hole"}, "method": {"name": "r²SCAN supercell at one k-point, searched from several distortions in PBEsol, with the carrier's self-interaction avoided by taking its energy from an orbital of the distorted, neutral cell and its forces from a run with a twentieth of it", "program": "VASP 6.6.1, with our DFT code for the permittivities", "known_error": "In 34 cases in oxides and halides, of which only three were free holes, it agreed with measurement on whether a carrier traps itself."}, "notes": ["A starting distortion around a single atom was calculated for N and Ca, and for no other element.", "Only a few of the crystal's bonds and sites were distorted, so a trap elsewhere isn't ruled out."], "structure": {"cell": {"a": 3.548, "c": 8.108}, "sites": [["Ca", "1a", 0, 0, 0], ["Ca", "2h", 0.5, 0.5, 0.2771], ["B", "1b", 0, 0, 0.5], ["N", "1c", 0.5, 0.5, 0], ["N", "2g", 0, 0, 0.334]], "relaxed_in": "r²SCAN", "starting_structure": "a measured one from the Crystallography Open Database"}, "values": {"trapping_energy_eV": 0.0}, "ground_state": {"method": "r²SCAN", "program": "our DFT code", "energy_above_hull_meV_per_atom": 0, "magnetic_order": "none"}, "notes_on_the_results": {"notes": ["The supercell has 56 atoms, and its images lie 10.0 Å apart. In that cell, at one mean-value k-point, away from Γ, VASP relaxed four starting distortions with PBEsol, in which none bound the hole, and then the likeliest of them with r²SCAN. In r²SCAN, at that k-point, the undistorted cell's highest filled orbital is 85% on N and 15% on Ca, counting only what lies within spheres about the atoms.", "No self-trapped hole was found. From the likeliest starting structure it spread too far to count as localised in both functionals, even when the forces that it exerts on the atoms were artificially increased. So the trapping energy is given as 0. A large polaron, wider than the cell, isn't ruled out.", "The remaining notes are on the crystal's structure and ground state.", "At its size, the gap in r²SCAN is typically 20 to 40% too narrow, by our tests, and can be under half the real one."]}, "run_times": {"this_property": ["Our DFT code, r²SCAN single point (7 atoms, 100 k-points): 6 s on 4 vCPUs (AMD EPYC).", "Our DFT code, r²SCAN DFPT Γ-point phonons, permittivity and Born charges with their ground state (7 atoms, 216 k-points, further k-points of its own for the field's response): 26 s on 16 vCPUs (AMD EPYC).", "pydefect, finite-size charge corrections: 3 s on 4 vCPUs (AMD EPYC)."]}}